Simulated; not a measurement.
{"formula": "Gd5C6Cl3", "space_group": "C2/m", "property": "Bader charges", "method": {"name": "r²SCAN, with Bader's analysis of the density", "program": "our DFT code", "known_error": "In our tests on over 100 crystals, our DFT code's and VASP's mean charges of an element differed by 0.01 e in the median, and by about 0.3 e at most, in perchlorates, where our DFT code's match a calculation with all the electrons."}, "notes": ["Sites are numbered by element in the order of the structure's list, and are given only where an element's atoms differ by 0.05 e or more.", "A Bader charge is not an oxidation state: in a salt it's usually smaller, and in an alloy it also counts how the atoms share the space.", "Our own script averages the atoms' charges, and gives any maximum of the density on a bond between two like atoms of a non-metal or metalloid to those atoms.", "Electrons between the atoms, as in an electride, count as an atom's unless the density has a maximum there.", "The remaining notes are on the crystal's structure and ground state.", "r²SCAN can choose the wrong magnetic order in a metal."], "caution": "The crystal's structure or ground state is in some doubt; see the notes after the results.", "structure": {"cell": {"a": 21.648, "b": 3.737, "c": 15.361, "beta": 123.13}, "sites": [["Gd", "4i", 0.0053, 0, 0.1119], ["Gd", "4i", 0.0065, 0, 0.3973], ["Gd", "4i", 0.3273, 0, 0.1194], ["Gd", "4i", 0.3333, 0, 0.8914], ["Gd", "4i", 0.3368, 0, 0.3607], ["C", "4i", 0.1247, 0, 0.7274], ["C", "4i", 0.1249, 0, 0.9619], ["C", "4i", 0.1975, 0, 0.0182], ["C", "4i", 0.1969, 0, 0.7771], ["C", "4i", 0.4626, 0, 0.4713], ["C", "4i", 0.4629, 0, 0.9703], ["Cl", "4i", 0.1677, 0, 0.5096], ["Cl", "4i", 0.1715, 0, 0.2517], ["Cl", "4i", 0.4753, 0, 0.7311]], "relaxed_in": "r²SCAN", "starting_structure": "a calculated one from the Materials Project"}, "values": {"mean_charges_e": {"Gd": 1.79, "C": -1.09, "Cl": -0.79}, "charges_of_unlike_sites_e": {"Gd1": 1.76, "Gd2": 1.77, "Gd3": 1.77, "Gd4": 1.82, "Gd5": 1.83, "C1": -1.03, "C2": -1.03, "C3": -1.07, "C4": -1.05, "C5": -1.21, "C6": -1.18, "Cl1": -0.75, "Cl2": -0.79, "Cl3": -0.83}, "mean_basin_volumes_Å3": {"Gd": 16.6, "C": 14.2, "Cl": 30.2}}, "ground_state": {"method": "r²SCAN", "program": "our DFT code", "energy_above_hull_meV_per_atom": 0, "magnetic_order": "ferrimagnetic", "kind_of_order_is_decided_in_this_method": false}, "notes_on_the_results": {"notes": ["The remaining notes are on the crystal's structure and ground state.", "The magnetic order is undecided, since the lowest states are too close to rank with confidence. Its opposed Gd moments are equal, as in an antiferromagnet, and it counts as ferrimagnetic only because no symmetry relates their sites."]}, "run_times": {"this_property": ["Our DFT code, r²SCAN single point with Bader charges (28 atoms, 320 k-points, spin-polarised): 11 min on 16 vCPUs (AMD EPYC)."]}}